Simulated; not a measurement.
{"formula": "LuCoGe2", "space_group": "Cmcm", "property": "relaxed structure and formation energy", "method": {"name": "r²SCAN", "program": "dft", "known_error": "On alloys and other crystals with few anions or none in our tests, it missed measured formation enthalpies by 0.05 eV per atom and volumes by 1.5% on average. Its competing phases and elements may have used one too. Put on one zero, their energies agreed within 0.13 meV per atom in nine of ten, but about one magnetic run in fifty ended in another state."}, "notes": ["A learned potential took the relaxation's first steps, and DFT finished it. No distortion of lower symmetry was looked for, except any that an order of spins or orbitals brings, so the crystal may be unstable against one.", "The hull is built from a list of measured and predicted phases of these elements, in the same method. Most of those were relaxed by a learned potential and then loosely by DFT, which in a few left the potential's cell as it was.", "In our tests the cohesive energies of 22 transition metals missed by 0.4 eV per atom on average, and a compound carries its elements' errors in proportion.", "The states at the Fermi level are averaged over about 0.1 eV.", "A label such as Ge1 counts that element's sites, in the structure's order.", "The formation energy is relative to hcp Lu (ferromagnetic in r²SCAN, unlike the real metal; the moments lower it by about 25 meV per atom), ferromagnetic fcc Co (lower in r²SCAN than its usual form) and diamond Ge.", "A real form can lie above another if it is made at high pressure or temperature. DFT can also misrank two forms, as r²SCAN puts rutile above anatase, and hcp Co above bcc.", "r²SCAN puts the magnetic metals Cr, Fe and Co too low in energy beside many of their compounds, so one that has been made can seem unstable, most of all where that element is among its competing phases. In our tests, the formation energies of CoSb, Co₂P, Zr₂Co, HfCo₂, FeGe, FeSi and Cr₃Si lay about 0.1 to 0.2 eV per atom above measured ones, but those of Pt's alloys with Cr or Fe (CrPt₃, FePt, FePt₃ and Fe₃Pt) lay about as far below."], "structure": {"cell": {"a": 4.035, "b": 16.531, "c": 4.052}, "sites": [["Lu", "4c", 0, 0.1114, 0.25], ["Co", "4c", 0, 0.3213, 0.25], ["Ge", "4c", 0, 0.4557, 0.25], ["Ge", "4c", 0, 0.7493, 0.25]], "relaxed_in": "r²SCAN", "before_relaxation": {"source": "a calculated one from the Materials Project", "space_group": "Cmcm", "cell": {"a": 4.018, "b": 16.568, "c": 4.042}, "sites": [["Lu", "4c", 0, 0.1112, 0.25], ["Co", "4c", 0, 0.322, 0.25], ["Ge", "4c", 0, 0.4558, 0.25], ["Ge", "4c", 0, 0.749, 0.25]]}}, "values": {"formation_energy_eV_per_atom": -0.512, "energy_above_hull_meV_per_atom": 51, "cohesive_energy_eV_per_atom": 4.72, "band_gap_eV": 0.0, "states_at_fermi_level_per_eV_per_atom": 0.4, "unenhanced_sommerfeld_coefficient_mJ_per_K2_per_mol_of_atoms": 0.95, "density_g_per_cm3": 9.32, "volume_Å3_per_atom": 16.89, "magnetic_order": "none", "dimensions_of_bonding": 3, "is_polar": false, "nearest_neighbours_Å": {"Co–Ge": 2.22, "Lu–Ge": 3.04}, "neighbours": {"Lu": "10 Ge (2 at 3.04, 6 at 3.07 and 2 at 3.27 Å) and 4 Co at 3.07 Å", "Co": "5 Ge (1 at 2.22 and 4 at 2.34 Å) and 4 Lu at 3.07 Å", "Ge1": "1 Co at 2.22 Å, 2 Ge at 2.50 Å and 6 Lu (4 at 3.07 and 2 at 3.27 Å)", "Ge2": "4 Co at 2.34 Å, 4 Ge at 2.86 Å and 4 Lu (2 at 3.04 and 2 at 3.07 Å)"}, "shortest_distances_of_other_pairs_Å": {"Co–Co": 3.71}, "lowest_mixture_of_other_formulas": [{"formula": "Lu5Co4Ge10", "space_group": "P4/mbm", "share_of_atoms": 0.792, "formation_energy_eV_per_atom": -0.581, "structure_is_from": "the Materials Project"}, {"formula": "LuCo2Ge2", "space_group": "I4/mmm", "share_of_atoms": 0.208, "formation_energy_eV_per_atom": -0.497, "structure_is_from": "the Materials Project"}], "energy_above_that_mixture_meV_per_atom": 51}, "notes_on_the_results": {"notes": ["Another structure of this formula, one built by analogy with a form of LuNiGe₂, in space group Immm, lies 41 meV per atom below the crystal. That structure has a formation energy of −0.554 eV per atom and 16.6 Å³ per atom, and is listed with 16 atoms in its primitive cell. On its own mesh of k-points, that structure's gap is zero in r²SCAN.", "The relaxed crystal is itself among the listed phases, one from the Materials Project, and the Materials Project or the COD lists a sample in its space group.", "No lower state came from starting with parallel or opposed spins."]}, "run_times": {"relaxation_and_ground_state": ["r²SCAN single point, 8 runs (8 atoms): from 12 s (288 k-points, light settings) to 34 s (280 k-points, spin-polarised, light settings) on 4 vCPUs (AMD EPYC), summing to 2.7 min.", "r²SCAN single point, 4 runs (16 atoms, spin-polarised, light settings): from 13 s (140 k-points) to 91 s (144 k-points) on 16 vCPUs (AMD EPYC), summing to 2.4 min.", "r²SCAN relaxation, 2 runs (8 atoms, 6 steps): 12 s (270 k-points) and 23 s (630 k-points) on 16 vCPUs (AMD EPYC).", "r²SCAN single point with band energies (8 atoms, 320 k-points, bands at 292 k-points): 10 s on 16 vCPUs (AMD EPYC).", "Together these used 60 vCPU-minutes."]}}